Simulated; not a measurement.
{"film": "NiAl", "face": "NiAl(110)", "precursor": "NiCp(NO)", "co_reactants": ["Al(CH3CH(CH2)CH3)3"], "abbreviations": {"CH3CH(CH2)CH3": "isobutyl, C4H9", "CpH": "cyclopentadiene, C5H6", "Cp": "cyclopentadienyl, C5H5"}, "about": "A calculated cycle of thermal atomic layer deposition (ALD), in growth on one face of the film itself, so it says nothing of nucleation on another material. Its values are calculated, and use a measurement only where they say so. The precursor and the process may never have been tried, and volatility wasn't calculated. * marks an adsorbed species, (g) a gas and (s) a solid. Formulas show which atoms are joined, and no multiple bonds.", "caveat": "In rev-vdW-DF2's tests of this slab with Cl, CO and an adatom, a finer k-mesh than the energies' moved an energy of adsorption by up to 0.02 eV (1.2%), a wider cell (where the site was the same) by 0.01 eV (1.1%), and more held layers by 0.04 eV (2.9%), where the percentages are of those energies' mean size.", "series": ["Thermal ALD on NiAl(110) with Al(CH3CH(CH2)CH3)3, in which the metal's precursor changes", "Thermal ALD on NiAl(110) from NiCp(NO), in which the co-reactant changes", "Thermal ALD from NiCp(NO) and Al(CH3CH(CH2)CH3)3, in which the film or its face changes"], "conditions": "NiCp(NO) at 10 Pa for 2 s, then Al(CH3CH(CH2)CH3)3 at 100 Pa for 10 s, each followed by 5 s in vacuum.", "method": {"slab": "The slab was cut from the crystal at rev-vdW-DF2's lattice (a = 2.881 Å), and is 6.2 Å thick, with its lowest 50% of atoms held and Al and Ni outermost. In rev-vdW-DF2 it had the lowest surface energy of 8 endings of 5 low-index faces that aren't polar, each in its smallest cell, at chemical potentials midway between those of the film's equilibria with its two neighbouring solids.", "dft": "Plane-wave PAW DFT in our DFT code. Each adsorbed fragment and each step was calculated alone on a slab about 11 to 14 Å wide. Learned potentials proposed poses and paths, and rev-vdW-DF2 gave the structures and the adsorbates' harmonic vibrations. r²SCAN+rVV10, optB88-vdW and RPBE are single points on those. optB88-vdW is close kin to rev-vdW-DF2, so their agreement shows little. RPBE has no dispersion, and can leave a molecule unbound on those structures, which acts as a false barrier to its landing, so its kinetics means little for bulky precursors.", "network": "The steps were listed by rule: the loss of each ligand, the scissions of small fragments, chosen transfers of H and of ligands, and the ways to volatile products. A step outside that list may be faster. A metal complex or silane that any of our cycles doses is taken only in the pose in which it lands, even where a step makes it on the face. Some have a form that is lower by 0.2 to about 2 eV, so such a step can be far too slow. A larger ligand breaks down only by the one or two routes that a rough search with the learned potential PET-MAD found easiest, and takes H in one order. That choice matters: for one Ru precursor, adding other cycles' carbon fragments cut the growth 7 to 600 times, and the precursor's own deposition thousands of times. The co-reactant by itself runs on all this cycle's steps, which depend on the precursor's ligands, so its own deposit, and whether growth counts as self-limited, can differ greatly between cycles on one face.", "rates": "Harmonic transition-state theory, on the adsorbates' own modes less a saddle's lowest, with those under 50 cm⁻¹ raised to that, and ideal gases with their full entropy. There's no tunnelling, and equivalent paths count once. Diffusion and a molecule's landing in its adsorbed state are assumed to have no barrier. An atom joins or leaves a solid, with no barrier, as a bare adatom. On a flat face a lone one usually lies well above the solid, so the last ligand may leave more easily at a real step or island. A metal atom can also do so with one of the face's O, as at a kink, and in a further run with one halogen. Either can give etching, which may or may not be real. Where DFT's layers of a compound film's own elements, or of Al or Zn, gather into islands, atoms also pass straight between those and the solids, which can speed etching as well as growth, though a step's values are a lone adatom's. Other atoms first have to leave theirs.", "simulation": "Our own mean-field rate equations, with 15 sites a nm² and nothing fitted to measurements, ran from the clean face for up to 100 cycles. Residues can go on building up for thousands, so even a growth that isn't marked as still changing may later fall, or stop. By-products never return, one with a metal, Si or B but no C or H leaves no faster than its vapour pressure in that functional allows (where it isn't also a reactant, and the calculated solids and 100 Pa of O2 can make it up; RPBE's is often many powers of ten above the others', and can give false etching), and the face keeps its structure. In a cycle, residues stay on top and block the face, and a solid that their chemical potentials favour is only noted. The precursor was also run by itself, on the steps that all its cycles on this face share, and once more with its metal's carbides, nitrides, oxides and phosphides free to grow and one atomic layer of the film within reach. Any carbon of its own can also become graphite, with no barrier, in a third such run, and in no other. In those three its own O, and its N except on a nitride, are crowded as its other fragments are. No other solid has a surface of its own, so the model can miss the growth of an oxide that ends a real window. The cycles ended sooner only where they repeated exactly, or were very slow to integrate. Any others are marked as still changing if their deposit varied by over 5% plus 0.005 atoms a nm² in the last 30, unless they swing. A swing's mean can depend on the time steps. The metal and each calculated compound of the film's two elements can grow, with no barrier to nucleation or to mixing, though a bare metal atom reaches a compound only through its pure solid, and one atomic layer of the earlier film can react in each cycle, or in the whole of a reactant's run by itself. Many windows rest on that depth. Bare foreign adatoms that are under 1e-20 a site name no solid, unless the face also holds islands of them, or bare carbon chains.", "crowding": "A fragment's binding weakens as in DFT's layers of it, or of one with the same two or more atoms other than H, and steeply beyond the densest, which a small cell can make too sharp for a large ligand. Any other, and NH3, is raised by the layer's spreading pressure times its van der Waals footprint, and if it's volatile by at most its binding. Any attraction in DFT's layers is left out, unless single atoms gather into islands. A gas with a calculated vapour pressure counts as volatile above 1e-4 Pa, a sharp switch that can itself start or stop the growth. Only this cycle's own layers lend their curves, so another cycle on this face may crowd the same fragment differently. A molecule that may lie on top of the layer takes almost no room, so one that evaporates slowly can pile up past a layer. A metal complex's saddle is raised as its reactants are, and any other by the mean of its two sides. There are no hydrogen bonds between unlike species, so NH3 and H2O are hindered too much. In 5678 of our rev-vdW-DF2 calculations of a fragment or a saddle in a layer of another, made after this rule was chosen, the mean rise was 0.52 eV, and 0.80 eV by this rule, whose mean error was 0.50 eV (77% of the rises' mean size). 40% of those layers were of O, CO, Cl or F, and 75% on pure metals. A full layer can jam, since a step's products need their whole size in it, which can give a false lack of growth. Growth can be very sensitive to those sizes: making one residue 7% smaller cut one cycle's a hundredfold, and giving fragments that differ only in H their own sizes, in place of one, moved some onsets by over 200 K, in several functionals alike. The model also assumes that H crowds only H, that bare metal atoms crowd only each other, that a co-reactant's own O, N, halogen, Si, B, Al or Zn species crowd only each other (but for O beside a halide or oxide precursor), and that all the rest crowd each other. In DFT's layers those groups do crowd each other. The assumption stands in for a real layer's defects and for reactions on top of it, so the groups' amounts can add up to more than a real face holds. One further run has a single group. Where a layer was calculated in two cells, and its lone fragment binds more strongly in the wider one than in the narrower, that gain is left out, as is any smaller repulsion."}, "checks_against_measurements": ["This model missed our pass mark against published processes (70% of each outcome right, and temperatures within 50 K, better than guessing their median and 75% in order). So did an earlier version, whose cases guided its changes. It ran at its own doses, on flat faces, and is fitted to no case, but wasn't built blind to any. Growth counted, self-limited or not, at any temperature that the paper tried, unless one foreign solid stayed favoured. The figures are rev-vdW-DF2's. Its new cases are too few for a pass. Of 6 processes that grew the metal, it grew it in 3, but all of those are just old cases with one more dose. In 6 that grew an oxide or a nitride, it grew no metal, but nothing else either. For 7 precursors, its temperatures of decomposition were a mean 219 K from the published ones (42% of the absolute temperature; +162 K with its sign), or 120 K (23%; +40 K) if their carbon can become graphite, against 85 K for guessing their median. Many of the published ones are only upper bounds, and one is disputed. On the old cases, which are no test of the changes, it grew the metal in 19 of the 24 that did (RPBE in 4, and rev-vdW-DF2 in 2 if every adsorbate crowds every other), and wrongly in 3 of the 11 that didn't. It was off by 78 K (16%; +58 K) in 18 lowest reported temperatures of growth, against 47 K for guessing, and by 267 K (50%; +255 K) in 8 of decomposition, or 126 K (24%; +37 K) with graphite, against 86 K. Temperatures outside 50 to 650 °C count as those ends, and without graphite 9 of the 15 precursors didn't decompose below 650 °C. Most of the processes that grew the metal burn the ligands of Ru, Rh or Ir, and none confirms the model's growth from a chloride, or of a silicide or an aluminide.", "Against the tabulated enthalpies of 26 whole reactions of 12 precursors (halides, carbonyls and RuO₄), for each molecule of precursor, the mean absolute error was 1.57 eV (47% of the mean size) in rev-vdW-DF2, 1.59 (47%) in r²SCAN+rVV10, 1.94 (57%) in optB88-vdW and 1.76 (52%) in RPBE. Every one was too far uphill in every method, so the methods' spread doesn't show this error. VASP repeated three of them in all but RPBE, and was a further 0.05 to 0.36 eV uphill (2% to 13% of the error). In rev-vdW-DF2, 93 differences between them of over 0.3 eV (5.1 on average) were 15% off, and 95% had the right sign. So rev-vdW-DF2 missed our pass mark (0.5 eV and 15%). For 3 that burn two precursors' ligands, the mean absolute error was 5.53 eV (8.9% of the mean size) in rev-vdW-DF2, 4.46 (7.1%) in r²SCAN+rVV10, 5.67 (9.1%) in optB88-vdW and 4.88 (7.8%) in RPBE. So rev-vdW-DF2 missed our pass mark (the same).", "Against 15 barriers of small molecules on Ru, Rh, Ir and NiAl, derived from measurements (three are those of functionals that match molecular beams, one of them RPBE), the mean absolute error was 0.41 eV (46% of the mean size) in rev-vdW-DF2, 0.50 (55%) in r²SCAN+rVV10, 0.35 (39%) in optB88-vdW and 0.16 (18%) in RPBE. On average rev-vdW-DF2 put the 7 from the gas 0.56 eV (77%) too low, the 5 splittings on the surface 0.29 eV (31%) too low and the 3 recombinations 0.28 eV (22%) too high. In rev-vdW-DF2, 29 differences between them of over 0.2 eV (0.87 on average) were 58% off, and 86% had the right sign. So rev-vdW-DF2 missed our pass mark (0.2 eV and 25%, with differences under 50% off and 85% right in sign). RPBE met it. Trends between faces are barely tested. No measured case had a halogen, a precursor or a large ligand, or was on Mo or a silicide.", "Against 9 binding energies of H, O and small molecules on Ru, Rh and Ir, derived from measurements, the mean absolute error was 0.33 eV (29% of the mean size) in rev-vdW-DF2, 0.49 (43%) in r²SCAN+rVV10, 0.33 (29%) in optB88-vdW and 0.29 (25%) in RPBE. In rev-vdW-DF2, all of them were too strong. RPBE's error is mostly that of NH₃ and two alkanes, which it binds too weakly or not at all. In rev-vdW-DF2, 7 differences between them of over 0.2 eV (0.61 on average) were 25% off, and 100% had the right sign. So rev-vdW-DF2 missed our pass mark (0.2 eV and 25%, with differences under 50% off and 85% right in sign). Trends between faces are barely tested. No measured case had a halogen, a precursor or a large ligand, or was on Mo or a compound."], "this_network": {"fragments": 93, "steps": {"with a saddle": 125, "with no saddle on their lowest proposed path": 2, "dropped, since a fragment of theirs falls apart by itself": 1}, "layers": 21}, "how_steps_are_given": "Each functional's list is the reaction energy and the barrier (electronic, in eV), and log10 of the rate constant per second at 200, 300 and 400 °C. All are for the bare face, and count from reactants that lie apart, so crowding changes them. A rate is the constant times each reactant's coverage, and a landing's is for one site at its dose's pressure. The bonds and the prefactor are rev-vdW-DF2's, and the prefactor goes with the electronic barrier at 300 °C. The lists of fastest steps rank only scissions, chosen transfers and desorption, and not additions or most other reverse steps, which may be faster.", "cycle": {"simulation": "rev-vdW-DF2's at 400 °C", "outcome": "no growth of NiAl, with solid Al2O3 favoured; the co-reactant by itself, from the clean face, goes on depositing its own metal", "route": "A closed route for one unit of film, which doesn't run at any useful rate. It's pieced together from the commonest steps in any of that simulation's cycles, with a preference for taking up a co-reactant and for ordinary by-products.", "net": {"reaction": "2 Al(CH3CH(CH2)CH3)3(g) + NiCp(NO)(g) → NiAl(s) + AlCp(g) + 6 CH3C(CH2)CH3(g) + 3 H2(g) + NO(g)", "electronic energy, and free energy at 200, 300 and 400 °C with each gas at 1 bar, in eV": {"rev-vdW-DF2": [4.58, -2.0, -3.18, -4.36], "r²SCAN+rVV10": [5.15, -1.44, -2.62, -3.8], "optB88-vdW": [4.7, -1.89, -3.06, -4.24], "RPBE": [3.2, -3.38, -4.56, -5.74]}, "agreement": "The functionals agree on the sign at 300 °C, where they differ by up to 1.94 eV, or 58% of its mean size.", "by_other_methods": {"about": "Enthalpy at 298 K, partly from measurement. The gases and the solid's free atoms are in each method, in Gaussians, with rev-vdW-DF2's vibrations. The atoms condense by their elements' measured enthalpies of sublimation (CRC Handbook, 2000), and a compound forms from its elements in rev-vdW-DF2. It has no spin–orbit coupling, whose lowering of a heavy atom would put deposition further downhill. No rate or simulation uses it. Against the tabulated enthalpies of 12 reductions of gaseous halides and oxides by H₂, the mean absolute error was 0.46 eV (20% of the mean size) in ωB97M-V, 0.55 (23%) in ωB97M(2) and 0.35 (15%) in CCSD(T). So ωB97M-V missed our pass mark (0.5 eV and 15%). On the 26 reactions by which the slabs' methods were checked, the mean absolute error was 0.72 eV (21% of the mean size) in ωB97M-V, 0.85 (25%) in ωB97M(2) and 0.32 (9.4%) in CCSD(T). On the 3 that burn ligands, the mean absolute error was 1.68 eV (2.7% of the mean size) in ωB97M-V, 1.68 (2.7%) in ωB97M(2) and 0.32 (2.1%) in CCSD(T) (on the 1 that gave a value). No scored case had Rh or Ir. The double hybrid ωB97M(2) can break down on Ni and Co complexes: it gives 4.0 eV for Ni(CO)4 → Ni + 4 CO, over twice CCSD(T)'s 1.9. No scored case had Co.", "enthalpy_at_25_°C_eV": {"CCSD(T)": 4.02, "ωB97M-V": 2.86, "ωB97M(2)": 4.64}}}, "doses": [{"dose": "NiCp(NO)", "sum": "NiCp(NO)(g) + Al(CH3CH(CH2)CH3)* + Al* → NiAl(s) + AlCp(g) + CH3C(CH2)CH3(g) + 1/2 H2(g) + NO(g)", "steps": [{"step": "NiCp(NO)(g) → NiCp(NO)*", "rev-vdW-DF2": [-2.1, 0.0, 3.8, 3.8, 3.7], "r²SCAN+rVV10": [-2.5, 0.0, 3.8, 3.8, 3.7], "optB88-vdW": [-2.23, 0.0, 3.8, 3.8, 3.7], "RPBE": [-0.57, 0.0, 3.8, 3.8, 3.4]}, {"step": "NiCp(NO)* → Ni(Cp)* + NO*", "rev-vdW-DF2": [0.05, 0.6, 7.1, 8.2, 8.9], "r²SCAN+rVV10": [0.05, 0.63, 6.7, 7.8, 8.7], "optB88-vdW": [0.06, 0.61, 6.9, 8.0, 8.8], "RPBE": [0.17, 0.66, 6.5, 7.6, 8.5], "bonds_at_the_saddle": "Ni–N 2.65 Å", "log10_prefactor": 13.4}, {"step": "Ni(Cp)* → Ni* + (Cp)*", "rev-vdW-DF2": [1.39, 1.74, -5.3, -2.1, 0.1], "r²SCAN+rVV10": [1.48, 1.93, -7.4, -3.9, -1.4], "optB88-vdW": [1.47, 1.74, -5.3, -2.2, 0.0], "RPBE": [1.8, 2.07, -8.8, -5.1, -2.4], "bonds_at_the_saddle": "Ni–C 2.98 Å", "log10_prefactor": 13.1}, {"step": "Al(CH3CH(CH2)CH3)* + (Cp)* → Al(CH3CH(CH2)CH3)(Cp)*", "rev-vdW-DF2": [0.13, 0.38, 8.5, 9.2, 9.7], "r²SCAN+rVV10": [0.37, 0.47, 7.6, 8.5, 9.1], "optB88-vdW": [-0.07, 0.35, 8.9, 9.5, 10.0], "RPBE": [-0.05, 0.4, 8.3, 9.1, 9.6], "bonds_at_the_saddle": "Al–C 3.02 Å", "log10_prefactor": 12.6}, {"step": "Al(CH3CH(CH2)CH3)(Cp)* → Al(Cp)* + CH3CH(CH2)CH3*", "rev-vdW-DF2": [-0.07, 0.36, 8.4, 9.1, 9.5], "r²SCAN+rVV10": [-0.28, 0.31, 9.0, 9.5, 9.9], "optB88-vdW": [0.03, 0.4, 8.0, 8.7, 9.2], "RPBE": [-0.21, 0.45, 7.4, 8.2, 8.8], "bonds_at_the_saddle": "Al–C 2.73 Å", "log10_prefactor": 12.2}, {"step": "Al(Cp)* → AlCp(g)", "rev-vdW-DF2": [2.35, 2.35, -7.9, -3.7, -0.9], "r²SCAN+rVV10": [2.86, 2.86, -13.4, -8.3, -4.7], "optB88-vdW": [2.29, 2.29, -7.3, -3.2, -0.4], "RPBE": [1.71, 1.71, -1.1, 1.9, 3.9], "log10_prefactor": 16.9}, {"step": "CH3CH(CH2)CH3* → CH3C(CH2)CH3* + H*", "rev-vdW-DF2": [-0.07, 0.66, 7.2, 8.3, 9.0], "r²SCAN+rVV10": [-0.09, 0.73, 6.5, 7.6, 8.5], "optB88-vdW": [-0.07, 0.66, 7.2, 8.2, 8.9], "RPBE": [-0.14, 0.74, 6.3, 7.5, 8.3], "bonds_at_the_saddle": "C–H 1.66 Å", "log10_prefactor": 14.0}, {"step": "CH3C(CH2)CH3* → CH3C(CH2)CH3(g)", "rev-vdW-DF2": [0.49, 0.49, 11.0, 11.7, 12.2], "r²SCAN+rVV10": [0.55, 0.55, 10.4, 11.2, 11.8], "optB88-vdW": [0.57, 0.57, 10.2, 11.1, 11.7], "RPBE": [-0.18, 0.0, 13.0, 13.1, 13.1], "log10_prefactor": 16.1}, {"step": "NO* → NO(g)", "rev-vdW-DF2": [2.03, 2.03, -4.4, -0.8, 1.8], "r²SCAN+rVV10": [2.14, 2.14, -5.6, -1.7, 1.0], "optB88-vdW": [2.07, 2.07, -4.8, -1.1, 1.5], "RPBE": [1.06, 1.06, 5.9, 7.8, 9.1], "log10_prefactor": 17.1}, {"step": "2 H* → H2*", "times": "1/2", "note": "Its top is the highest of several saddles.", "rev-vdW-DF2": [0.57, 0.78, 5.4, 6.9, 7.9], "r²SCAN+rVV10": [0.86, 0.87, 4.4, 6.1, 7.3], "optB88-vdW": [0.44, 0.78, 5.5, 7.0, 8.0], "RPBE": [0.36, 0.74, 5.8, 7.3, 8.3], "bonds_at_the_saddle": "H–H 1.26 Å", "log10_prefactor": 13.8}, {"step": "H2* → H2(g)", "times": "1/2", "rev-vdW-DF2": [0.04, 0.04, 11.8, 11.7, 11.6], "r²SCAN+rVV10": [0.04, 0.04, 11.8, 11.7, 11.6], "optB88-vdW": [0.05, 0.05, 11.6, 11.6, 11.5], "RPBE": [-0.01, 0.0, 12.3, 12.1, 11.9], "log10_prefactor": 12.0}, {"step": "Ni* → Ni(s)", "reaction_energy_eV": {"rev-vdW-DF2": -0.96, "r²SCAN+rVV10": -1.2, "optB88-vdW": -0.92, "RPBE": -0.87}}, {"step": "Ni(s) + Al* → NiAl(s)", "reaction_energy_eV": {"rev-vdW-DF2": -1.5, "r²SCAN+rVV10": -1.62, "optB88-vdW": -1.43, "RPBE": -1.6}}]}, {"dose": "Al(CH3CH(CH2)CH3)3", "sum": "2 Al(CH3CH(CH2)CH3)3(g) → Al(CH3CH(CH2)CH3)* + Al* + 5 CH3C(CH2)CH3(g) + 5/2 H2(g)", "steps": [{"step": "Al(CH3CH(CH2)CH3)3(g) → Al(CH3CH(CH2)CH3)3*", "times": "2", "rev-vdW-DF2": [-1.25, 0.0, 4.8, 4.7, 4.7], "r²SCAN+rVV10": [-1.38, 0.0, 4.8, 4.7, 4.7], "optB88-vdW": [-1.36, 0.0, 4.8, 4.7, 4.7], "RPBE": [0.62, 0.62, -8.0, -6.7, -5.7]}, {"step": "Al(CH3CH(CH2)CH3)3* → Al(CH3CH(CH2)CH3)2* + CH3CH(CH2)CH3*", "times": "2", "rev-vdW-DF2": [-0.3, 0.08, 11.7, 11.8, 11.9], "r²SCAN+rVV10": [-0.39, 0.05, 12.0, 12.1, 12.1], "optB88-vdW": [-0.25, 0.13, 11.2, 11.4, 11.5], "RPBE": [-0.35, 0.24, 10.0, 10.4, 10.7], "bonds_at_the_saddle": "Al–C 2.82 Å", "log10_prefactor": 12.5}, {"step": "Al(CH3CH(CH2)CH3)2* → Al(CH3CH(CH2)CH3)* + CH3CH(CH2)CH3*", "times": "2", "rev-vdW-DF2": [0.37, 0.48, 6.7, 7.6, 8.2], "r²SCAN+rVV10": [0.24, 0.39, 7.7, 8.4, 8.9], "optB88-vdW": [0.46, 0.54, 6.1, 7.1, 7.8], "RPBE": [0.24, 0.57, 5.9, 6.9, 7.6], "bonds_at_the_saddle": "Al–C 3.13 Å", "log10_prefactor": 11.8}, {"step": "Al(CH3CH(CH2)CH3)* → Al* + CH3CH(CH2)CH3*", "rev-vdW-DF2": [1.25, 1.49, -3.2, -0.5, 1.3], "r²SCAN+rVV10": [1.39, 1.65, -4.9, -2.0, 0.1], "optB88-vdW": [1.27, 1.51, -3.4, -0.7, 1.2], "RPBE": [1.66, 1.9, -7.5, -4.1, -1.7], "bonds_at_the_saddle": "Al–C 3.27 Å", "log10_prefactor": 12.6}, {"step": "CH3CH(CH2)CH3* → CH3C(CH2)CH3* + H*", "times": "5", "values": "as above"}, {"step": "CH3C(CH2)CH3* → CH3C(CH2)CH3(g)", "times": "5", "values": "as above"}, {"step": "2 H* → H2*", "times": "5/2", "values": "as above"}, {"step": "H2* → H2(g)", "times": "5/2", "values": "as above"}]}]}, "competing_reactions": {"fastest_steps_of_each_reactant_and_ligand": {"NiCp(NO)*": [{"step": "NiCp(NO)* → Ni(Cp)* + NO*", "values": "as above"}, {"step": "NiCp(NO)* → Ni(cyclo[CCHCHCHCH])(NO)* + H*", "rev-vdW-DF2": [0.67, 1.54, -2.0, 0.6, 2.4], "r²SCAN+rVV10": [0.65, 1.52, -1.8, 0.7, 2.5], "optB88-vdW": [0.72, 1.66, -3.3, -0.5, 1.4], "RPBE": [0.89, 1.88, -5.6, -2.4, -0.2], "bonds_at_the_saddle": "C–H 1.69 Å", "log10_prefactor": 14.1}, {"step": "NiCp(NO)* → NiCp(NO)(g)", "rev-vdW-DF2": [2.1, 2.1, -4.4, -0.6, 2.1], "r²SCAN+rVV10": [2.5, 2.5, -8.6, -4.1, -0.9], "optB88-vdW": [2.23, 2.23, -5.7, -1.7, 1.1], "RPBE": [0.57, 0.57, 11.9, 12.9, 13.1], "log10_prefactor": 17.9}], "Al(CH3CH(CH2)CH3)3*": [{"step": "Al(CH3CH(CH2)CH3)3* → Al(CH3CH(CH2)CH3)2* + CH3CH(CH2)CH3*", "values": "as above"}, {"step": "Al(CH3CH(CH2)CH3)3* → Al(CH3CH(CH2)CH3)3(g)", "rev-vdW-DF2": [1.25, 1.25, 5.8, 8.0, 9.6], "r²SCAN+rVV10": [1.38, 1.38, 4.4, 6.9, 8.6], "optB88-vdW": [1.36, 1.36, 4.6, 7.0, 8.7], "RPBE": [-0.62, 0.0, 13.0, 13.1, 13.1], "log10_prefactor": 19.0}], "(Cp)*": [{"step": "(Cp)* → cyclo[CCHCHCHCH]* + H*", "rev-vdW-DF2": [0.32, 1.06, 4.3, 6.1, 7.4], "r²SCAN+rVV10": [0.31, 1.13, 3.6, 5.5, 6.9], "optB88-vdW": [0.28, 1.0, 5.0, 6.7, 7.9], "RPBE": [0.35, 0.89, 6.2, 7.7, 8.7], "bonds_at_the_saddle": "C–H 1.81 Å", "log10_prefactor": 15.5}], "NO*": [{"step": "NO* → N* + O*", "rev-vdW-DF2": [-2.55, 0.24, 10.4, 10.8, 11.1], "r²SCAN+rVV10": [-2.72, 0.28, 9.9, 10.4, 10.8], "optB88-vdW": [-2.67, 0.19, 10.9, 11.2, 11.5], "RPBE": [-2.45, 0.35, 9.1, 9.8, 10.2], "bonds_at_the_saddle": "N–O 1.76 Å", "log10_prefactor": 12.9}, {"step": "NO* → NO(g)", "values": "as above"}], "CH3CH(CH2)CH3*": [{"step": "CH3CH(CH2)CH3* → CH3C(CH2)CH3* + H*", "values": "as above"}, {"step": "CH3CH(CH2)CH3* → CH3CH(CH)CH3* + H*", "rev-vdW-DF2": [0.29, 0.74, 6.2, 7.4, 8.2], "r²SCAN+rVV10": [0.16, 0.68, 6.9, 8.0, 8.7], "optB88-vdW": [0.38, 0.83, 5.2, 6.6, 7.5], "RPBE": [0.46, 0.9, 4.5, 6.0, 7.0], "bonds_at_the_saddle": "C–H 1.82 Å", "log10_prefactor": 13.9}]}, "the_precursor_alone": {"about": "One dose and purge of the precursor on the clean face at 400 °C, in rev-vdW-DF2's simulation.", "gases_given_off_less_taken_up_per_nm2": {"H2(g)": 2.7, "NiCp(NO)(g)": -2.4, "N2(g)": 0.02, "HCN(g)": 0.0098, "CpH(g)": 0.0068}, "left_on_each_nm2": {"O*": 2.4, "N*": 2.3, "CCHCHCHC*": 1.4, "CCHCHCC*": 0.76, "cyclo[CCCHCHCH]*": 0.19}, "one_of_its_routes": "3/2 NiAl(s) + NiCp(NO)(g) → 1/2 Ni5Al3(s) + CCHCHCHC* + H2(g) + N* + O*", "steps": [{"step": "NiCp(NO)(g) → NiCp(NO)*", "values": "as above"}, {"step": "NiCp(NO)* → Ni(Cp)* + NO*", "values": "as above"}, {"step": "Ni(Cp)* → Ni* + (Cp)*", "values": "as above"}, {"step": "(Cp)* → cyclo[CCHCHCHCH]* + H*", "values": "as above"}, {"step": "cyclo[CCHCHCHCH]* → cyclo[CCCHCHCH]* + H*", "rev-vdW-DF2": [0.14, 0.7, 6.8, 8.0, 8.8], "r²SCAN+rVV10": [0.0, 0.71, 6.7, 7.9, 8.7], "optB88-vdW": [0.15, 0.69, 6.9, 8.0, 8.8], "RPBE": [0.01, 0.66, 7.3, 8.3, 9.1], "bonds_at_the_saddle": "C–H 1.69 Å", "log10_prefactor": 14.1}, {"step": "cyclo[CCCHCHCH]* → CCHCHCHC*", "rev-vdW-DF2": [-0.09, 0.7, 6.0, 7.2, 8.1], "r²SCAN+rVV10": [-0.18, 0.76, 5.3, 6.7, 7.6], "optB88-vdW": [-0.06, 0.7, 6.0, 7.3, 8.1], "RPBE": [-0.02, 0.78, 5.2, 6.6, 7.5], "bonds_at_the_saddle": "C–C 2.06 Å", "log10_prefactor": 13.4}, {"step": "NO* → N* + O*", "values": "as above"}, {"step": "2 H* → H2*", "values": "as above"}, {"step": "H2* → H2(g)", "values": "as above"}, {"step": "Ni* → Ni(s)", "values": "as above"}, {"step": "5/2 NiAl(s) → 1/2 Ni5Al3(s) + Al*", "times": "3/5", "reaction_energy_eV": {"rev-vdW-DF2": 1.19, "r²SCAN+rVV10": 1.42, "optB88-vdW": 1.12, "RPBE": 1.33}}, {"step": "2/3 Ni(s) + Al* → 1/3 Ni2Al3(s)", "times": "3/2", "reaction_energy_eV": {"rev-vdW-DF2": -1.22, "r²SCAN+rVV10": -1.33, "optB88-vdW": -1.2, "RPBE": -1.33}}, {"step": "5/9 Ni2Al3(s) → 2/9 Ni5Al3(s) + Al*", "times": "9/10", "reaction_energy_eV": {"rev-vdW-DF2": 0.91, "r²SCAN+rVV10": 1.05, "optB88-vdW": 0.9, "RPBE": 1.02}}]}, "by_thermodynamics": {"about": "Each reactant's most favourable overall reaction by itself or with the film, whatever its rate, among the calculated solids and this network's gases, by rev-vdW-DF2's free energy at 300 °C.", "NiCp(NO)": {"reaction": "17/3 NiAl(s) + NiCp(NO)(g) → 4/3 Ni5Al3(s) + 1/3 Al2O3(s) + AlN(s) + 15/4 C(s) + 5/4 CH4(g)", "electronic energy, and free energy at 200, 300 and 400 °C with each gas at 1 bar, in eV": {"rev-vdW-DF2": [-9.3, -8.93, -8.85, -8.76], "r²SCAN+rVV10": [-9.83, -9.46, -9.38, -9.3], "optB88-vdW": [-9.89, -9.52, -9.44, -9.35], "RPBE": [-7.26, -6.89, -6.81, -6.72]}, "agreement": "The functionals agree on the sign at 300 °C, where they differ by up to 2.63 eV, or 31% of its mean size."}, "Al(CH3CH(CH2)CH3)3": {"reaction": "2 NiAl(s) + Al(CH3CH(CH2)CH3)3(g) → Ni2Al3(s) + 21/4 C(s) + 27/4 CH4(g)", "electronic energy, and free energy at 200, 300 and 400 °C with each gas at 1 bar, in eV": {"rev-vdW-DF2": [-3.13, -6.94, -7.64, -8.32], "r²SCAN+rVV10": [-3.15, -6.96, -7.66, -8.35], "optB88-vdW": [-3.13, -6.94, -7.64, -8.32], "RPBE": [-3.36, -7.17, -7.88, -8.56]}, "agreement": "The functionals agree on the sign at 300 °C, where they differ by up to 0.24 eV, or 3% of its mean size."}}, "decomposition_in_the_gas": {"method": "Single points in Gaussian bases in our DFT code, on PBE0-D3(BJ) structures, for the single steps that a search with the learned potential OrbMol-v2 found likeliest. Saddles have transition-state theory's rates, and bonds that break without one a ceiling, from rejoining at every collision. The rates are for 10 Pa of the vapour in 100 Pa of N2, and are forward ones alone, so less is lost where the products rejoin. Surfaces, chains and routes of several steps aren't counted, and can be far faster. Against 5 measured rates of silanes' and aluminium alkyls' eliminations at high pressure, the rates were off by a mean factor of 18.1 in ωB97M-V, 19.8 in PBE0-D3(BJ) and 86.0 in r²SCAN-D4. As free-energy barriers, in ωB97M-V, 8 differences between them of over 0.2 eV (0.68 on average) were 29% off, and 100% had the right sign. So ωB97M-V missed our pass mark (tenfold, with differences under 50% off and 85% right in sign). No transition metal's rate was checked, nor the slowing at low pressure. These rates aren't in the simulation.", "NiCp(NO)": {"fastest_at_400_°C": "NiCp(NO) → NiCp + NO", "doubts": ["Some of these results are doubtful; see the notes after them."], "log10 of a ceiling on the calculated channels' forward rate per second at 200, 300 and 400 °C": {"ωB97M-V": [-5.5, -1.3, 1.3], "PBE0-D3(BJ)": [-10.2, -5.0, -1.4], "r²SCAN-D4": [-22.2, -14.8, -9.7], "ωB97M(2)": [-17.9, -11.3, -6.7], "CCSD(T)": [-17.3, -10.8, -6.3]}, "notes_on_the_results": {"doubts": ["ωB97M-V's energy of NiCp(NO) → NiCp + NO is 108 kJ/mol below CCSD(T)'s 351 (both electronic), so the main value is unsure."]}}, "Al(CH3CH(CH2)CH3)3": {"fastest_at_400_°C": "Al(CH3CH(CH2)CH3)3 → AlH(CH3CH(CH2)CH3)2 + CH3C(CH2)CH3", "doubts": ["Some of these results are doubtful; see the notes after them."], "log10 of the calculated channels' forward rate per second at 200, 300 and 400 °C": {"ωB97M-V": [1.4, 3.6, 5.1], "PBE0-D3(BJ)": [2.2, 4.3, 5.7], "r²SCAN-D4": [3.6, 5.4, 6.4], "ωB97M(2)": [1.1, 3.3, 4.9], "CCSD(T)": [1.1, 3.3, 4.9]}, "notes_on_the_results": {"doubts": ["This molecule is one of the check's. At 140 °C and high pressure, ωB97M-V's rate for single molecules is 280 times too fast."]}}}}, "simulated_growth": {"about": "Simulated every 25 °C. Growth is the metal's atoms a nm² in the last cycle, and counts from 0.15. It's unlimited, as in chemical vapour deposition, if it's over 30 or if a dose of the precursor by itself still deposits over a quarter as much after 200 to 1,900 s of it, on the shared steps, which lack any traps or routes that this cycle's add. That deposit may then still be changing, by tenfold or more. What one reactant deposits otherwise is named at about that share, and etching is a net loss of the metal. Such rates assume an endless supply of gas. Self-limited growth needn't be saturated, since the cycle may clear the residues that stop a reactant by itself. A window is where growth is self-limited, the metal's share of the deposit is within 9 at.% of the film's, the precursor doesn't go on depositing with its residues, and no foreign solid is named. One is named only if it's favoured at the end of every dose (in unlimited growth, of the precursor's), among the elements and the incomplete set of compounds, nearly all binary, that were calculated. The face also has to hold over one atom a nm² of each of its foreign elements, even if only in whole ligands, so a solid may be favoured within a window too. Of several, the one that gains most for each of its atoms is named, though another may be more stable. All four functionals put every checked deposition from a halide, a carbonyl or RuO4 too far uphill, by about half of its enthalpy's mean size, so a lack of growth, or etching, may be false even where they agree.", "doubt": "The precursor's carbon has no sink in the model's main runs, so any that stays shuts the face, and limits the growth by assumption. A lack of deposition by the precursor alone, or a window's upper end, is therefore no sign that it's stable. In the other limit, if its carbon can also become graphite with no barrier, which may be too easy, the precursor alone still stops up to 650 °C in rev-vdW-DF2. Other residues, or fragments that don't reach bare C, can still shut the face, so that is no sign of stability either.", "rev-vdW-DF2": {"outcomes": {"50 °C": "no growth of NiAl, with solid AlN favoured", "75 to 175 °C": "no growth of NiAl, with solid C favoured", "200 to 225 °C": "no growth of NiAl, with solid AlN favoured", "250 to 350 °C": "no growth of NiAl, with solid AlN favoured; the co-reactant by itself, from the clean face, goes on depositing its own metal", "375 to 450 °C": "no growth of NiAl, with solid Al2O3 favoured; the co-reactant by itself, from the clean face, goes on depositing its own metal", "475 °C": "the cycles deposit an excess of the co-reactant's metal, with solid Al2O3 favoured; the co-reactant by itself, from the clean face, goes on depositing its own metal", "500 to 650 °C": "the cycles deposit an excess of the co-reactant's metal, with solid C favoured; the co-reactant by itself, from the clean face, goes on depositing its own metal"}, "°C": [100, 150, 200, 250, 300, 350, 400], "Ni in a cycle": [0, 0, 0, 0.011, 0, 0.0072, 0], "Al in a cycle": [0, 0, 0.0086, 0.017, 0.0065, 0.013, 0.042], "Ni from the precursor alone, with no sink for its carbon": [0, 0, 0, 0, 0.024, 0, 0], "Ni from the precursor alone, if its residues can form solids, and its carbon graphite, with no barrier": [0, 0, 0, 0, 0.024, 0, 0.023], "atoms from Al(CH3CH(CH2)CH3)3 alone, in one dose after a long exposure of the clean face": [0, 0, 0.021, 0.49, 4.8, 11, 23], "still_changing_in_the_last_cycle": "275 to 300, 375 to 450 and 500 to 625 °C", "earlier_cycles_that_did_grow_where_the_last_doesn't,_if_ten_or_more": {"300 °C": 11}, "C left in broken ligands by its first dose": [0, 0, 0, 0.023, 0.61, 6.8, 12], "at_400_°C_where_the_cycles_give_no_growth": {"left_on_each_nm2": {"Al*": 13, "O*": 4.5, "Al(CH3CH(CH2)CH3)*": 3.2, "CCHCHCC*": 2.5}, "most_limiting_step": "The face is still slowly filling with C and O, of which the doses remove less than they bring."}}, "r²SCAN+rVV10": {"outcomes": {"50 to 325 °C": "no growth of NiAl, with solid C favoured", "350 to 400 °C": "no growth of NiAl, with solid AlN favoured", "425 to 525 °C": "no growth of NiAl, with solid Al2O3 favoured", "550 to 650 °C": "no growth of NiAl, with solid C favoured"}, "°C": [100, 150, 200, 250, 300, 350, 400], "Ni in a cycle": [0, 0, 0, 0, 0, 0, 0], "Al in a cycle": [0, 0, 0, 0, 0, 0, 0], "Ni from the precursor alone, with no sink for its carbon": [0, 0, 0, 0, 0.017, 0, 0], "Ni from the precursor alone, if its residues can form solids, and its carbon graphite, with no barrier": [0, 0, 0, 0, 0.017, 0, 0.018], "still_changing_in_the_last_cycle": "300 and 575 to 650 °C", "C left in broken ligands by its first dose": [0, 0, 0, 0, 0.11, 1.9, 11], "at_400_°C_where_the_cycles_give_no_growth": {"left_on_each_nm2": {"Al(CH3CH(CH2)CH3)*": 3.2, "O*": 2.7, "CCHCHCC*": 2.6, "Al*": 2.5}, "most_limiting_step": "The face is still slowly filling with C and O, of which the doses remove less than they bring."}}, "optB88-vdW": {"outcomes": {"50 to 75 °C": "no growth of NiAl, with solid AlN favoured", "100 to 200 °C": "no growth of NiAl, with solid C favoured", "225 °C": "no growth of NiAl, with solid AlN favoured", "250 to 375 °C": "no growth of NiAl, with solid AlN favoured; the co-reactant by itself, from the clean face, goes on depositing its own metal", "400 to 525 °C": "no growth of NiAl, with solid Al2O3 favoured; the co-reactant by itself, from the clean face, goes on depositing its own metal", "550 to 575 °C": "the cycles deposit an excess of the co-reactant's metal, with solid Al2O3 favoured; the co-reactant by itself, from the clean face, goes on depositing its own metal", "600 °C": "the cycles deposit an excess of the co-reactant's metal, off the film's composition, with solid Al2O3 favoured; the co-reactant by itself, from the clean face, goes on depositing its own metal", "625 to 650 °C": "the cycles deposit an excess of the co-reactant's metal, off the film's composition, with solid C favoured; the co-reactant by itself, from the clean face, goes on depositing its own metal"}, "°C": [100, 150, 200, 250, 300, 350, 400], "Ni in a cycle": [0, 0, 0, 0.011, 0, 0.0086, 0.0073], "Al in a cycle": [0, 0, 0, 0.021, 0, 0, 0.011], "Ni from the precursor alone, with no sink for its carbon": [0, 0, 0, 0, 0.029, 0, 0.0058], "Ni from the precursor alone, if its residues can form solids, and its carbon graphite, with no barrier": [0, 0, 0, 0, 0.029, 0, 0.0092], "atoms from Al(CH3CH(CH2)CH3)3 alone, in one dose after a long exposure of the clean face": [0, 0, 0.017, 0.37, 1.7, 4.1, 13], "still_changing_in_the_last_cycle": "275 to 300, 400 to 450 and 550 to 575 °C", "earlier_cycles_that_did_grow_where_the_last_doesn't,_if_ten_or_more": {"300 °C": 13}, "C left in broken ligands by its first dose": [0, 0, 0, 0.02, 0.53, 6.2, 12], "at_400_°C_where_the_cycles_give_no_growth": {"left_on_each_nm2": {"Al*": 13, "O*": 5.0, "Al(CH3CH(CH2)CH3)*": 3.2, "CCHCHCC*": 2.3}, "most_limiting_step": "The face is still slowly filling with O, of which the doses remove less than they bring."}}, "RPBE": {"outcomes": {"50 °C": "no growth of NiAl", "75 to 650 °C": "no growth of NiAl, with solid C favoured"}, "°C": [100, 150, 200, 250, 300, 350, 400], "Ni in a cycle": [0, 0, 0, 0, 0, 0.01, 0], "Al in a cycle": [0, 0, 0, 0, 0, 0, 0], "Ni from the precursor alone, with no sink for its carbon": [0, 0, 0, 0, 0, 0.013, 0.014], "Ni from the precursor alone, if its residues can form solids, and its carbon graphite, with no barrier": [0, 0, 0, 0, 0, 0.013, 0.017], "still_changing_in_the_last_cycle": "375 to 400 °C", "C left in broken ligands by its first dose": [0, 0, 0, 0, 0, 0.025, 0.37], "at_400_°C_where_the_cycles_give_no_growth": {"left_on_each_nm2": {"C2*": 1.9, "O*": 0.83, "CCHCHCHC*": 0.77, "cyclo[CCCHCHCH]*": 0.39}, "most_limiting_step": "None was found within a few cycles, but making CHC* + H* → C2H2* ten times faster both ways helps later. Over the last 20 of 200 more cycles the mean growth is 1.8e-05 with that haste, and 2.7e-07 without. No other step was followed so long."}}, "rev-vdW-DF2, if every adsorbate crowds every other": {"50 to 75 °C": "no growth of NiAl, with solid AlN favoured", "100 °C": "no growth of NiAl, with solid C favoured", "125 to 350 °C": "no growth of NiAl, with solid AlN favoured", "375 °C": "no growth of NiAl, with solid Al2O3 favoured", "400 to 650 °C": "no growth of NiAl, with solid C favoured"}}, "one_simulated_cycle": {"about": "Cycle 100 of rev-vdW-DF2's simulation at 400 °C, on each nm². Only the largest amounts are given.", "doses": [{"dose": "NiCp(NO)", "gases_given_off_less_taken_up": {"H2(g)": 0.0057}, "left_after_its_purge": {"Al*": 13, "O*": 4.5, "Al(CH3CH(CH2)CH3)*": 3.2, "CCHCHCC*": 2.5, "N*": 0.18, "C2*": 0.074}, "change_in_solids": {}}, {"dose": "Al(CH3CH(CH2)CH3)3", "gases_given_off_less_taken_up": {"CH3C(CH2)CH3(g)": 0.13, "H2(g)": 0.061, "Al(CH3CH(CH2)CH3)3(g)": -0.044}, "left_after_its_purge": {"Al*": 13, "O*": 4.5, "Al(CH3CH(CH2)CH3)*": 3.2, "CCHCHCC*": 2.5, "N*": 0.17, "C2*": 0.073}, "change_in_solids": {"Al(s)": 0.041}}]}, "simulated_window_up_to_400_°C": {"rev-vdW-DF2": "none", "r²SCAN+rVV10": "none", "optB88-vdW": "none", "RPBE": "none", "agreement": "No functional has one.", "rev-vdW-DF2, if every adsorbate crowds every other": "none"}}